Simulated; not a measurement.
{"formula": "Pb(OH)Cl", "space_group": "Pnma", "property": "elastic stiffness", "method": {"name": "r²SCAN, from the stresses under strains of about 1% with the atoms relaxed, at 0 K", "program": "dft", "known_error": "In our tests of r²SCAN on semiconductors and insulators without moments, the bulk modulus was typically 6% from the measured one (167 crystals), and the shear modulus 4%, mostly too high (57)."}, "notes": ["The constants are the independent ones, in Voigt's notation, with x along a and y in the plane of a and b.", "The first three moduli are a polycrystal's, as Hill's means of Reuss's and Voigt's bounds, and they give the sound speeds and the Debye temperature. The hydrostatic bulk modulus is a single crystal's, in the limit of zero pressure. The minimum conductivity is Cahill's estimate of what vibrations alone would carry in the same solid fully disordered, at high temperature, and isn't the crystal's.", "An elastically stable crystal can still have unstable vibrations.", "The values leave out spin–orbit coupling.", "The remaining notes are on the crystal's structure and ground state.", "The gap in r²SCAN is typically 20 to 30% too narrow, by our tests.", "With spin–orbit coupling a gap in r²SCAN is usually too narrow, so it needn't be nearer the real one than the gap without."], "values": {"bulk_modulus_GPa": 33.3, "shear_modulus_GPa": 11.3, "young_modulus_GPa": 30.4, "poisson_ratio": 0.35, "elastically_stable": true, "elastic_constants_GPa": {"C11": 52.5, "C12": 26.1, "C13": 22.2, "C22": 56.5, "C23": 21.8, "C33": 50.9, "C44": 5.6, "C55": 11.7, "C66": 13.0}, "density_g_per_cm3": 6.12, "hydrostatic_bulk_modulus_GPa": 33.2, "bulk_modulus_bounds_GPa": [33.2, 33.3], "shear_modulus_bounds_GPa": [10.5, 12.0], "universal_anisotropy_index": 0.73, "bulk_over_shear_modulus": 2.95, "young_moduli_along_x_y_z_GPa": [37.0, 40.7, 38.9], "linear_compressibilities_along_x_y_z_per_TPa": [9.81, 8.67, 11.7], "longitudinal_sound_speed_km_per_s": 2.81, "transverse_sound_speed_km_per_s": 1.36, "mean_sound_speed_km_per_s": 1.53, "debye_temperature_K": 175, "minimum_lattice_thermal_conductivity_W_per_m_K": 0.45}, "measured": ["Measured: density 6.24 g/cm³ (laurionite, artificial crystals).", "Measured: density 6.24 g/cm³ (laurionite)."], "structure": {"cell": {"a": 7.146, "b": 4.05, "c": 9.735}, "sites": [["Pb", "4c", 0.2056, 0.25, 0.0846], ["O", "4c", 0.3746, 0.25, 0.4594], ["H", "4c", 0.291, 0.25, 0.3814], ["Cl", "4c", 0.4371, 0.25, 0.8219]], "relaxed_in": "r²SCAN", "starting_structure": "a measured one from the Crystallography Open Database"}, "ground_state": {"method": "r²SCAN", "program": "dft", "energy_above_hull_meV_per_atom": 0, "magnetic_order": "none"}, "run_times": {"this_property": ["r²SCAN relaxation in a fixed cell for the elastic constants, 6 runs (16 atoms, 60 k-points): from 7 s (1 step) to 59 s (6 steps) on 4 vCPUs, summing to 3.6 min.", "r²SCAN relaxation in a fixed cell for the elastic constants (16 atoms, 60 k-points, 6 steps): 20 s on 16 vCPUs (Intel Xeon).", "Together these used 20 vCPU-minutes."]}}